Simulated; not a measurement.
{"formula": "NaOH", "space_group": "P2_1/m", "property": "surface energy and band edges", "of": {"face": "(1 1 0)", "termination": "H, with NaO at 0.49 Å beneath it as cut"}, "method": {"name": "r²SCAN+rVV10 on a slab, with HSE06 for the band edges that are marked so", "program": "dft", "known_error": "In our tests on ten faces, ionisation energies were on average 0.4 eV off in HSE06 and 0.8 in r²SCAN, and up to 1.1 and 1.7 too low (MgO), and seven faces' affinities 0.3 and 0.4 eV off on average, and up to 0.9 and 1.2; the surface energy is untested."}, "notes": ["The band edges are the crystal's own, and leave out the face's states in the gap.", "The cut breaks 16.3 Na–O (2.34 to 2.50 Å) bonds per nm², for the two new faces together.", "The slab is bare and stoichiometric. A learned potential (PET-OMat) chose its cut and starting positions, from which r²SCAN+rVV10 relaxed it, with its middle held. A reconstruction may have been missed.", "The remaining notes are on the crystal's structure and ground state.", "The gap in r²SCAN+rVV10 is typically 20 to 30% too narrow, by our tests."], "caution": "Some of these results are doubtful; see the notes after them.", "values": {"surface_energy_J_per_m2": 0.3, "ionisation_energy_eV": 4.08, "electron_affinity_eV": -0.15, "ionisation_energy_hse06_eV": 4.84, "electron_affinity_hse06_eV": -0.53, "gap_at_face_eV": 3.15, "empty_surface_states_below_conduction_bottom_eV": 1.08, "tensile_surface_stress_averaged_over_directions_N_per_m": 0.9, "outer_atoms_move_out_from_slab_middle_A": {"H": 0.57}}, "structure": {"cell": {"a": 3.328, "b": 3.47, "c": 5.14, "beta": 101.31}, "sites": [["Na", "2e", 0.1919, 0.25, 0.301], ["O", "2e", 0.2914, 0.25, 0.758], ["H", "2e", 0.5072, 0.25, 0.9131]], "relaxed_in": "r²SCAN+rVV10", "starting_structure": "a calculated one from the Materials Project", "slab": {"atoms": 48, "thickness_A": 19.0, "surface_cell": {"a": 4.81, "b": 5.14, "gamma": 97.8}}}, "ground_state": {"method": "r²SCAN+rVV10", "program": "dft", "energy_above_hull_meV_per_atom": 10, "magnetic_order": "none"}, "notes_on_the_results": {"notes": ["The lowest of the face's empty states lies only 0.94 eV under the vacuum level, and so may reach well outside the face.", "The remaining notes are on the crystal's structure and ground state.", "The crystal lies 10 meV per atom above another structure of this formula, one from the Materials Project in space group Pbcm."]}, "run_times": {"this_property": ["The learned potential PET-OMat, first guess at the structure, which DFT may not use (6 atoms): 8 s on 4 vCPUs (AMD EPYC).", "The learned potential PET-OMat, screening and relaxations of candidate slabs, 3 runs (at most 128 atoms): from 82 s (1 face) to 4.0 min (12 faces) on 16 vCPUs (AMD EPYC), summing to 6.8 min.", "r²SCAN+rVV10 relaxation in a fixed cell, 6 runs (cell with vacuum): from 9 s (24 atoms, 25 k-points, 2 steps) to 22 s (30 atoms, 12 k-points, 6 steps) on 16 vCPUs, summing to 97 s.", "r²SCAN+rVV10 single point, 7 runs: from 8 s (6 atoms, 210 k-points) to 21 s (18 atoms, 42 k-points, cell with vacuum) on 4 vCPUs (Intel Xeon), summing to 88 s.", "r²SCAN+rVV10 single point, 5 runs (cell with vacuum): from 9 s (24 atoms, 42 k-points) to 18 s (48 atoms, 20 k-points) on 16 vCPUs (Intel Xeon), summing to 63 s.", "r²SCAN+rVV10 single point with band energies, 3 runs (cell with vacuum): from 14 s (24 atoms, 42 k-points, bands at 49 k-points) to 39 s (48 atoms, 20 k-points, bands at 38 k-points) on 16 vCPUs (Intel Xeon), summing to 91 s.", "r²SCAN+rVV10 single point with band energies, 2 runs (6 atoms, bands at 1 k-point): 7 s (90 k-points) and 7 s (120 k-points) on 4 vCPUs (Intel Xeon).", "HSE06 single point with band energies (6 atoms, 90 k-points, bands at 1 k-point): 5 s on 16 vCPUs (Intel Xeon).", "HSE06 single point, 3 runs (cell with vacuum): from 9 s (18 atoms, 16 k-points) to 15 s (30 atoms, 9 k-points) on 16 vCPUs, summing to 36 s.", "Together these used 3.2 vCPU-hours.", "These runs were for 3 cuts of its faces together."]}}